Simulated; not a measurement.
{"material": "amorphous Sn₄₉Al₂₆Si₁₆Zn₉ oxide", "family": "amorphous oxide semiconductors", "design": {"base": "Sn", "second": "Zn", "second_percent": 9, "third": "Si", "third_percent": 16, "fourth": "Al", "fourth_percent": 26}, "nominal_atomic_percent": {"Al": 9.35, "O": 64.03, "Si": 5.76, "Sn": 17.63, "Zn": 3.24}, "method": "The learned potential PET-MAD-S 1.6 cooled 6 melts of about 101 atoms (starting temperature 3200 to 3800 K) at 70 to 85 K/ps, with its pressure corrected to DFT's, to 45% of their starting temperature, and then to 300 K in a few ps. r²SCAN+rVV10 then relaxed each glass's atoms and volume at 0 K. Springs kept the hot anions from pairing. So fast a quench leaves more disorder than a real glass has, and the composition may really crystallise or unmix. VASP then calculated the cells in r²SCAN+rVV10 at one k-point, without spin. A cell counts as relaxed if no force is over 0.15 eV/Å. A learned potential proposes how the ions follow a strain or a field, and directions in which it slides are pinned. That can leave one cell's modulus a fifth too high. The moduli are Voigt's averages, an upper bound. Neighbours are counted within 1.32 times the cation's usual distance to its three nearest anions, and their means are over the cations. The mean bond length averages each kind of bond's median. The formation energy is from the elements' crystals and molecules, whose runs had their own cutoff and k-meshes, with no correction. The electrons' responses are plain r²SCAN's. The spectrum is of independent electrons on a finer mesh, with the empty bands raised by HSE06's shift. Tauc's line is fitted where α is 30,000 to 200,000 per cm, and no gap is given where it ends well below the cells' lowest transitions. The index is at 633 nm, from ε∞ in a finite field, with that spectrum's dispersion.", "check_against_measurements": {"summary": "Against measurements on dense films and bulk glasses of oxides and oxynitrides, this method's mean error, and its root-mean-square error in a change, were: density 1% low and 5% (45 cases); Young's modulus 18% low and 21% (29 cases); index 1% high and 3% (34 cases); dielectric constant κ 3% low and 37% (76 cases); Tauc gap 13% low and 23% (31 cases, and 1 with no value). Over amorphous materials of all sorts, they were 1% high and 2% for 50 bond lengths, and 1% high and 13% for 53 coordination numbers. No formation energy or thermal conductivity was compared.", "properties": {"density": {"bar": "met", "least_change_taken_as_resolved": "12%"}, "Young's modulus": {"bar": "missed, with an error in a change of 21% (23% among films), against a bar of 11% and 64% for predicting no change", "least_change_taken_as_resolved": "26%"}, "refractive index": {"bar": "missed, with an error in a change of 4.1% among films, against a bar of 3.5% and 19% for predicting no change", "least_change_taken_as_resolved": "7%"}, "dielectric constant κ": {"bar": "missed, with an error in a change of 37% (45% among films), against a bar of 15% and 90% for predicting no change", "least_change_taken_as_resolved": "57%"}, "mean bond length": {"bar": "missed, with an error in a change of 2.7% among films, against a bar of 2% and 22% for predicting no change", "least_change_taken_as_resolved": "4%"}, "mean coordination number": {"bar": "missed, with an error in a change of 13% (15% among films), against a bar of 10% and 69% for predicting no change", "least_change_taken_as_resolved": "17%"}}}, "density_g_per_cm3": {"mean": 5.127, "standard_error": 0.042, "cells": 6}, "youngs_modulus_gpa": {"mean": 130.103, "standard_error": 3.96, "cells": 6}, "refractive_index": {"mean": 1.87, "standard_error": 0.007, "cells": 4}, "static_dielectric_constant": {"mean": 10.59, "standard_error": 0.182, "cells": 4}, "tauc_gap_ev": {"mean": 3.19, "standard_error": 0.076, "cells": 4}, "mean_coordination": {"mean": 5.147, "standard_error": 0.035, "cells": 6}, "mean_bond_length_angstrom": {"mean": 1.947, "standard_error": 0.004, "cells": 6}, "formation_energy_ev_per_atom": {"mean": -2.267, "standard_error": 0.015, "cells": 6}, "reuss_lower_bound_on_youngs_modulus_gpa": 121.827, "neighbours": {"Al": {"O": {"number": 4.804, "median_distance_angstrom": 1.829}}, "O": {"Al": {"number": 0.693, "median_distance_angstrom": 1.829}, "Si": {"number": 0.366, "median_distance_angstrom": 1.634}, "Sn": {"number": 1.601, "median_distance_angstrom": 2.059}, "Zn": {"number": 0.232, "median_distance_angstrom": 2.018}}, "Si": {"O": {"number": 4.057, "median_distance_angstrom": 1.634}}, "Sn": {"O": {"number": 5.804, "median_distance_angstrom": 2.059}}, "Zn": {"O": {"number": 4.5, "median_distance_angstrom": 2.018}}}, "spectrum": {"note": "Near and below the gap it includes the defect states that so fast a quench leaves.", "photon_energy_ev": [2.2, 2.7, 3.2, 3.7, 4.2, 4.7, 5.2, 5.7, 6.2], "epsilon_2": [0.0, 0.0, 0.01, 0.125, 0.318, 0.572, 0.829, 1.091, 1.293]}, "notes_on_the_results": {"remarks": ["HSE06's highest filled and lowest empty levels at Γ, which may be a defect's, lie 3.04, 2.99, 3.01, 3.01 eV apart in the cells. It puts the six levels on each side of the gap 1.17 eV further apart, on average, than r²SCAN does.", "Tauc's line is fitted to the cells' mean r²SCAN spectrum of independent electrons, raised by that much, where α is 30,000 to 200,000 cm⁻¹. α first reaches 10,000 cm⁻¹ at 3.65 eV and 100,000 cm⁻¹ at 5.15 eV.", "The cells' own indices are 1.864, 1.880, 1.884, 1.853, and those cells' mean density is 5.121 g/cm³."]}, "run_times": ["melt and quench on the learned potential PET-MAD-S 1.6 (with VASP's single points, to correct its pressure), 6 runs (100 to 103 atoms): 1,727 to 5,106 s each on 16 vCPUs (AMD EPYC, Intel Xeon).", "r²SCAN+rVV10 relaxation in VASP, 6 runs (100 to 103 atoms): 587 to 898 s each on 16 vCPUs (AMD EPYC, Intel Xeon).", "r²SCAN response to a field in VASP, 4 runs (100 to 103 atoms): 928 to 2,729 s each on 16 vCPUs (AMD EPYC, Intel Xeon).", "r²SCAN+rVV10 force constants in VASP, 4 runs (100 to 103 atoms): 1,483 to 2,326 s each on 16 vCPUs (AMD EPYC, Intel Xeon).", "r²SCAN+rVV10 elastic constants in VASP, 6 runs (100 to 103 atoms): 2,012 to 4,490 s each on 16 vCPUs (AMD EPYC, Intel Xeon).", "HSE06 levels in VASP, 4 runs (100 to 103 atoms): 219 to 265 s each on 16 vCPUs (AMD EPYC, Intel Xeon).", "r²SCAN optical spectrum in VASP, 4 runs (100 to 103 atoms): 1,310 to 2,681 s each on 16 vCPUs (AMD EPYC, Intel Xeon)."]}